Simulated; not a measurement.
{"formula": "La2SbO", "space_group": "P4/nmm", "property": "Mössbauer parameters", "of": {"nucleus": "121Sb"}, "method": {"name": "r²SCAN+rVV10", "program": "dft", "known_error": "In our tests its isomer shifts missed 16 measured ones by 0.5 mm/s on average, and its quadrupole couplings missed 83 measured ones of various elements, three of them Sb's, by 10% in the median."}, "notes": ["The parameters are for atoms at rest. Velocities are for the γ ray of 37.13 keV. The coupling is eQVzz, for the ground level's tabulated quadrupole moment Q of −543 mb (Stone, IAEA, INDC(NDS)-0833, 2021).", "The isomer shift is against InSb, from the density at the nucleus by a straight line that is fitted to the measured shifts of 16 sites. In our tests that line put InSb itself at +0.47 mm/s, and not at zero. How well it ranks similar crystals hasn't been tested.", "Spin–orbit coupling is left out, which can move the gradients at and beside Sb. In our tests it moved some heavy elements' by next to nothing, and Bi's in Bi₂Se₃ by over half."], "structure": {"origin_choice": 2, "cell": {"a": 4.708, "c": 9.261}, "sites": [["La", "2a", 0.75, 0.25, 0], ["La", "2c", 0.25, 0.25, 0.345], ["Sb", "2c", 0.25, 0.25, 0.7066], ["O", "2c", 0.25, 0.25, 0.0857]], "relaxed_in": "r²SCAN+rVV10", "starting_structure": "a calculated one from the Alexandria database"}, "values": {"sites": {"Sb": {"isomer_shift_mm_per_s": 1.45, "quadrupole_coupling_mm_per_s": 0.29, "Vzz_1e21_V_per_m2": -0.66, "asymmetry": 0, "Vzz_axis": "along c (along its bonds to La and O)"}}}, "ground_state": {"method": "r²SCAN+rVV10", "program": "dft", "energy_above_hull_meV_per_atom": 7, "magnetic_order": "none"}, "notes_on_the_results": {"notes": ["By Löwdin's projections, Sb's valence shell holds 1.54 s and 3.92 p electrons, of which the p orbital along the axis of Vzz holds 1.31 electrons, and the two across it 1.31 each on average. These counts move charge from anions to cations, so they compare only between sites with like neighbours, and to about 0.03 electron. In our tests an imbalance of under 0.2 electron followed the gradient poorly. In a few test crystals an s electron was worth about −19 mm/s of shift, and a p electron +1."]}, "run_times": {"this_property": ["r²SCAN+rVV10 single point with electric field gradients, 2 runs (8 atoms): 9 s (968 k-points) and 15 s (1,960 k-points) on 16 vCPUs (AMD EPYC).", "r²SCAN+rVV10 single point (8 atoms, 432 k-points): 22 s on 4 vCPUs (AMD EPYC).", "Together these used 7.9 vCPU-minutes."]}}